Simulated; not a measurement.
{"formula": "ScPdCuIn", "space_group": "F-43m", "property": "relaxed structure and formation energy", "method": {"name": "r²SCAN", "program": "dft", "known_error": "On alloys and other crystals with few anions or none in our tests, it missed measured formation enthalpies by 0.05 eV per atom and volumes by 1.5% on average. Its competing phases and elements may have used any of our builds. Put on one zero, their energies agreed within 0.13 meV per atom in nine of ten, but about one magnetic run in fifty ended in another state."}, "notes": ["A learned potential took the relaxation's first steps, and DFT finished it. No distortion of lower symmetry was looked for, except any that an order of spins or orbitals brings, so the crystal may be unstable against one.", "The hull is built from a list of measured and predicted phases of these elements, in the same method. Most of those were relaxed by a learned potential and then loosely by DFT, which in a few left the potential's cell as it was.", "In our tests the cohesive energies of 22 transition metals missed by 0.4 eV per atom on average, and a compound carries its elements' errors in proportion.", "The states at the Fermi level are averaged over about 0.1 eV.", "The formation energy is relative to hcp Sc (ferromagnetic in r²SCAN, unlike the real metal; the moments lower that metal by about 40 meV per Sc atom), fcc Pd (ferromagnetic in r²SCAN, unlike the real metal; the moments lower that metal by about 10 meV per Pd atom), fcc Cu and tetragonal In.", "Our list of phases has no other structure of this formula, so none was compared."], "values": {"formation_energy_eV_per_atom": -0.6, "energy_above_hull_meV_per_atom": 40, "cohesive_energy_eV_per_atom": 4.2, "band_gap_eV": 0.0, "states_at_fermi_level_per_eV_per_atom": 0.51, "unenhanced_sommerfeld_coefficient_mJ_per_K2_per_mol_of_atoms": 1.21, "density_g_per_cm3": 8.11, "volume_Å3_per_atom": 16.88, "magnetic_order": "none", "dimensions_of_bonding": 3, "is_polar": false, "nearest_neighbours_Å": {"Cu–In": 2.8, "Pd–In": 2.8, "Sc–Pd": 2.8}, "neighbours": {"Sc": "4 Pd at 2.80 Å, 4 Cu at 2.80 Å and 6 In at 3.23 Å", "Pd": "4 Sc at 2.80 Å, 4 In at 2.80 Å and 6 Cu at 3.23 Å", "Cu": "4 In at 2.80 Å, 4 Sc at 2.80 Å and 6 Pd at 3.23 Å", "In": "4 Pd at 2.80 Å, 4 Cu at 2.80 Å and 6 Sc at 3.23 Å"}, "lowest_mixture_of_other_formulas": [{"formula": "ScPd2In", "space_group": "Fm-3m", "share_of_atoms": 0.357, "formation_energy_eV_per_atom": -0.882, "structure_is_from": "the Materials Project"}, {"formula": "ScCu4In", "space_group": "F-43m", "share_of_atoms": 0.321, "formation_energy_eV_per_atom": -0.3, "structure_is_from": "the Materials Project"}, {"formula": "Sc3Pd2CuIn3", "space_group": "P-62m", "share_of_atoms": 0.321, "formation_energy_eV_per_atom": -0.708, "structure_is_from": "OQMD"}], "energy_above_that_mixture_meV_per_atom": 40}, "structure": {"cell": {"a": 6.464}, "sites": [["Sc", "4a", 0, 0, 0], ["Pd", "4c", 0.25, 0.25, 0.25], ["Cu", "4d", 0.75, 0.75, 0.75], ["In", "4b", 0.5, 0.5, 0.5]], "relaxed_in": "r²SCAN", "before_relaxation": {"source": "a calculated one from the Open Quantum Materials Database", "space_group": "F-43m", "cell": {"a": 6.514}, "sites": [["Sc", "4a", 0, 0, 0], ["Pd", "4c", 0.25, 0.25, 0.25], ["Cu", "4d", 0.75, 0.75, 0.75], ["In", "4b", 0.5, 0.5, 0.5]]}}, "notes_on_the_results": {"notes": ["No lower state came from starting with parallel or opposed spins."]}, "run_times": {"relaxation_and_ground_state": ["The learned potential PET-MAD, first guess at the structure, which DFT may not use (4 atoms): 12 s on 4 vCPUs (AMD EPYC).", "r²SCAN single point, 7 runs: from 5 s (4 atoms, 8×8×8 k-mesh, light settings) to 16 s (8 atoms, 256 k-points, spin-polarised, light settings) on 4 vCPUs (AMD EPYC), summing to 62 s.", "r²SCAN relaxation, 2 runs (4 atoms, 4 steps): 7 s (8×8×8 k-mesh) and 17 s (15×15×15 k-mesh) on 4 vCPUs (AMD EPYC).", "r²SCAN single point with band energies (4 atoms, 9×9×9 k-mesh, bands at 132 k-points): 12 s on 4 vCPUs (AMD EPYC).", "Together these used 7.3 vCPU-minutes."]}}